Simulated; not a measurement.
{"formula": "FeScIrO6", "space_group": "P-31c", "property": "electric field gradients and quadrupole couplings", "method": {"name": "r²SCAN+U (U = 2.5 eV on Fe)", "program": "dft", "known_error": "These runs use the DFT code's usual PAW data, as the ground state did."}, "notes": ["The gradients are for atoms at rest. Vzz is the tensor's principal value of largest size. A coupling is the size of eQVzz/h, for the isotope's tabulated quadrupole moment Q (Stone, IAEA, INDC(NDS)-0833, 2021).", "Spin–orbit coupling is left out, which can move the gradients at and beside Ir. In our tests it moved some heavy elements' by next to nothing, and Bi's in Bi₂Se₃ by over half.", "The gradients are those of the magnetic state, whose order, uneven filling of the orbitals or slight distortion can give a site a gradient or an asymmetry that the structure's symmetry forbids. Where it makes a site's atoms differ, the largest is given. An NQR line leaves out the hyperfine field of that order, which would split it.", "The gradient at Ir depends on how its open d shell is filled, which spin–orbit coupling, left out here, can change. In our tests on four salts of Fe with nearly degenerate d orbitals, the splittings were mostly 1.6 to 3 times too large.", "The remaining notes are on the crystal's structure and ground state.", "The magnetic orders were compared without spin–orbit coupling, which is strong on Ir, and can change which is lowest.", "r²SCAN+U can choose the wrong magnetic order, or give one to a crystal that really has none."], "caution": "The crystal's structure or ground state is in some doubt; see the notes after the results.", "values": {"sites": {"Fe": {"Vzz_1e21_V_per_m2": 0.68, "asymmetry": 0.0}, "Sc": {"Vzz_1e21_V_per_m2": 1.26, "asymmetry": 0.0, "isotope": "45Sc", "quadrupole_coupling_size_MHz": 6.72, "highest_NQR_line_MHz": 1.44}, "Ir": {"Vzz_1e21_V_per_m2": 1.76, "asymmetry": 0.0, "Vzz_axis": "along c", "isotope": "191Ir", "quadrupole_coupling_size_MHz": 34.7, "highest_NQR_line_MHz": 17.3}, "O": {"Vzz_1e21_V_per_m2": 8.46, "asymmetry": 0.41, "isotope": "17O", "quadrupole_coupling_size_MHz": 5.23, "highest_NQR_line_MHz": 1.52}}}, "structure": {"cell": {"a": 5.09, "c": 8.705}, "sites": [["Fe", "2b", 0, 0, 0], ["Sc", "2c", "1/3", "2/3", 0.25], ["Ir", "2d", "2/3", "1/3", 0.25], ["O", "12i", 0.0224, 0.3476, 0.6263]], "relaxed_in": "r²SCAN+U (U = 2.5 eV on Fe)", "starting_structure": "a calculated one from the Alexandria database"}, "ground_state": {"method": "r²SCAN+U", "program": "dft", "energy_above_hull_meV_per_atom": 99, "magnetic_order": "ferrimagnetic"}, "notes_on_the_results": {"notes": ["By Löwdin's projections in the DFT code, Ir's d orbitals hold 6.58 electrons, and dxy + dx²−y² − (dxz + dyz)/2 − dz² is −0.01, with z along the axis of Vzz. These counts move charge from anions to cations, so they compare only between sites with like neighbours, and to about 0.03 electron. A positive imbalance makes Vzz more positive, but uneven p orbitals, which aren't counted, often outweigh it.", "The gradient at Ir is less sure than the known error says.", "The remaining notes are on the crystal's structure and ground state.", "The electrons with a U may settle in several states, and this is the lowest that a search found in this cell.", "The crystal has moments on Ir, which has no U, and in our tests on such compounds so narrow a gap in r²SCAN+U was typically a seventh of HSE06's."]}, "run_times": {"this_property": ["r²SCAN+U single point with electric field gradients (18 atoms, 320 k-points, spin-polarised): 56 s on 4 vCPUs (Intel Xeon).", "r²SCAN+U single point (18 atoms, 320 k-points, spin-polarised): 27 s on 16 vCPUs (AMD EPYC).", "Together these used 11 vCPU-minutes."]}}